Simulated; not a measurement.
{"formula": "MgNb3Ru4", "space_group": "I4/mmm", "property": "orbital make-up of the electronic states", "method": {"name": "r²SCAN, with Löwdin's projections of the states", "program": "our DFT code", "known_error": "In our tests on 61 crystals, our DFT code and VASP agreed within 0.05 eV on a centre and 1 point on a share nine times in ten, but another choice of orbitals often changes a share by 10 to 60% of itself, and typically moves a centre by 0.1 eV, or by 0.3 for an early metal's d and 0.7 for a metal's p."}, "notes": ["Our DFT code projects the states on free atoms' orbitals, made orthogonal by Löwdin's method, and our own script averages over energy, so counts and shares are approximate.", "A shell's centre is the mean energy of the middle 80% of its filled states, over all its element's atoms, and its marks are the means around their 10% and 90% points. Its count includes its share of the bonds, so a formally empty shell has one too.", "Energies are from the Fermi level, and states are counted down to −12 eV, or −17 for Nb 4d. A shell may have gaps between its marks, so its centre is a mean and needn't be a level. Weight in a distant band can pull a mark far out, and the centre too.", "Densities of states are of both spins, and are converged to about 5%, except beside narrow peaks and in dips. Those at the Fermi level are averaged over about 0.1 eV, so beside a steep edge they take in its tail.", "The rest of the states lies in shells that aren't named, such as most elements' outer s, or in no orbital, as between the atoms. Most metals' empty p shells aren't projected on, so their neighbours' counts and shares take in part of that weight."], "values": {"filled_shells": {"Nb 4d": {"electrons_per_atom": 4.0, "centre_eV": -3.54, "lower_mark_eV": -5.3, "upper_mark_eV": -1.2}, "Ru 4d": {"electrons_per_atom": 7.4, "centre_eV": -3.31, "lower_mark_eV": -5.1, "upper_mark_eV": -1.7}}, "states_at_the_fermi_level_per_eV_per_atom": 0.41, "mean_states_per_eV_per_atom_in_ranges_from_the_fermi_level": {"−1.5 to 0 eV": 0.33, "−0.3 to 0 eV": 0.28, "0 to 0.3 eV": 0.8, "0 to 1.5 eV": 1.24}, "shares_at_the_fermi_level_percent": {"Nb 4d": 53, "Ru 4d": 40, "the rest": 7}, "states_at_the_fermi_level_per_eV_per_atom_of_its_element": {"Nb 4d": 0.58, "Ru 4d": 0.33}}, "structure": {"cell": {"a": 4.431, "c": 12.551}, "sites": [["Mg", "2a", 0, 0, 0], ["Nb", "2b", 0, 0, 0.5], ["Nb", "4e", 0, 0, 0.2468], ["Ru", "8g", 0, 0.5, 0.1251]], "relaxed_in": "r²SCAN", "starting_structure": "a calculated one from the Alexandria database"}, "ground_state": {"method": "r²SCAN", "program": "our DFT code", "energy_above_hull_meV_per_atom": 0, "magnetic_order": "none"}, "notes_on_the_results": {"notes": ["Within 1.5 eV of the Fermi level the density of states, per eV and atom and averaged over about 0.1 eV, is highest (1.58) at +0.45 eV. Within 1.5 eV of the Fermi level it is lowest (0.22) at −0.75 eV."]}, "run_times": {"this_property": ["Our DFT code, r²SCAN single point with density of states (8 atoms, 9×9×9 k-mesh, 16×16×16 k-mesh for the density of states): 14 s on 16 vCPUs (AMD EPYC)."]}}